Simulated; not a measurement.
{"series": "Knocking Zr, kicked with one shared ligand, off bare monoclinic ZrO₂(-111), along the normal, after a modification (O replaced by 2 F)", "what_changes": "the coverage, and with it the site", "about": "These values are gathered from the members' own records, and the series may have further members that aren't given here. A pair of members is compared in the methods that have both. The methods disagree on it if two put it in opposite orders, each by more than any stated margin, and it's otherwise too close to tell if one is within that margin. Signs are counted likewise. A percentage is null where the mean size is within the margin. Agreement between methods doesn't show that they're right.", "quantities": [{"quantity": "the least kick that takes it off, in eV", "methods_and_checks": ["Molecular dynamics in r²SCAN in VASP, on few k-points, with each threshold found to within 3%. Where surfaces are compared, each has one site, chosen for its few bonds to the host, and beside a foreign atom if any is. It needn't be the easiest site. A group's atoms all get the same velocity, and the threshold for a recoil of just one of them could be quite different. A sample was searched again in other functionals. Three thresholds in r²SCAN were checked against electron-beam damage. A threshold's largest part is the energy to free an atom, which was checked by 24 elements' cohesive energies, without zero-point or spin–orbit terms. In r²SCAN those are a mean of 0.36 eV (6%) off, and the differences between elements 0.51 eV (25%), of which 94% have the right sign. The three thresholds meet the marks that were set beforehand, and those differences miss theirs, of 20%. Neither check has a surface of this sort, so it's unchecked."], "members": [{"member": "1 in the cell, or 0.8 per nm²: ZrF from atom 98, with 7 bonds to F, O and Zr", "note": "ZrF₂O leaves. After a weaker kick it comes back while moving fast sideways, and might then bounce off. Its own record lists doubts.", "r²SCAN": 20.4}, {"member": "4 in the cell, or 3.0 per nm²: ZrF from atom 96, with 7 bonds to F, O and Zr", "note": "ZrF₂O leaves. After a weaker kick it comes back while moving fast sideways, and might then bounce off.", "r²SCAN": 17.8}, {"member": "9 in the cell, or 6.8 per nm²: ZrF from atom 78, with 8 bonds to F, O and Zr", "note": "ZrF₂O leaves. Its own record lists doubts.", "r²SCAN": 13.7}, {"member": "14 in the cell, or 10.5 per nm²: ZrF from atom 76, with 8 bonds to F, O and Zr", "note": "ZrF₂O leaves. Its own record lists doubts.", "r²SCAN": 19.3}]}, {"quantity": "the frozen removal energy, in eV", "methods_and_checks": ["In VASP, on few k-points. The energy to take the kicked atoms far away with every atom frozen, theirs and the slab's, as single points on the r²SCAN structure. The slab and the free atoms are each neutral, and each the lowest that a few starting spins led to. The other methods start from r²SCAN's electronic states, and only rVV10 has long-range dispersion. Nothing relaxes, so it's more than a desorption energy. It can't be measured."], "members": [{"member": "1 in the cell, or 0.8 per nm²: ZrF from atom 98, with 7 bonds to F, O and Zr", "note": "Its own record lists doubts.", "r²SCAN": 20.87, "r²SCAN+rVV10": 21.27, "PBEsol": 20.99, "RPBE": 18.62, "HSE06": 21.09}, {"member": "4 in the cell, or 3.0 per nm²: ZrF from atom 96, with 7 bonds to F, O and Zr", "r²SCAN": 21.05, "r²SCAN+rVV10": 21.46, "PBEsol": 21.25, "RPBE": 18.74, "HSE06": 21.24}, {"member": "9 in the cell, or 6.8 per nm²: ZrF from atom 78, with 8 bonds to F, O and Zr", "note": "Its own record lists doubts.", "r²SCAN": 19.9, "r²SCAN+rVV10": 20.35, "PBEsol": 20.0, "RPBE": 17.48, "HSE06": 19.99}, {"member": "14 in the cell, or 10.5 per nm²: ZrF from atom 76, with 8 bonds to F, O and Zr", "note": "Its own record lists doubts.", "r²SCAN": 21.41, "r²SCAN+rVV10": 21.87, "PBEsol": 21.43, "RPBE": 18.72, "HSE06": 21.48}], "agreement": {"margin": 0.1, "all methods": {"on_each_member's_sign": {"agree": 4, "disagree": 0}, "on_each_pair's_order": {"agree": 4, "disagree": 0, "too_close_to_tell": 2}}, "r²SCAN+rVV10 against r²SCAN": {"on_each_member's_sign": {"agree": 4, "disagree": 0}, "on_each_pair's_order": {"agree": 6, "disagree": 0}, "mean_difference": 0.43, "mean_absolute_difference_as_percent_of_the_mean_size": 2.1, "mean_absolute_difference_in_changes_between_members_as_percent_of_their_mean_size": 4.7}, "PBEsol against r²SCAN": {"on_each_member's_sign": {"agree": 4, "disagree": 0}, "on_each_pair's_order": {"agree": 6, "disagree": 0}, "mean_difference": 0.11, "mean_absolute_difference_as_percent_of_the_mean_size": 0.5, "mean_absolute_difference_in_changes_between_members_as_percent_of_their_mean_size": 11.9}, "RPBE against r²SCAN": {"on_each_member's_sign": {"agree": 4, "disagree": 0}, "on_each_pair's_order": {"agree": 4, "disagree": 0, "too_close_to_tell": 2}, "mean_difference": -2.42, "mean_absolute_difference_as_percent_of_the_mean_size": 11.6, "mean_absolute_difference_in_changes_between_members_as_percent_of_their_mean_size": 30.4}, "HSE06 against r²SCAN": {"on_each_member's_sign": {"agree": 4, "disagree": 0}, "on_each_pair's_order": {"agree": 6, "disagree": 0}, "mean_difference": 0.142, "mean_absolute_difference_as_percent_of_the_mean_size": 0.7, "mean_absolute_difference_in_changes_between_members_as_percent_of_their_mean_size": 11.7}}}]}